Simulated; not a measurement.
{"formula": "Sc2Mg2Ru", "space_group": "I4/mmm", "property": "Mössbauer parameters", "of": {"nucleus": "99Ru"}, "method": {"name": "r²SCAN", "program": "dft", "known_error": "In our tests its isomer shifts missed 11 measured ones by 0.06 mm/s on average, of a range of 1.9."}, "notes": ["The parameters are for atoms at rest. Velocities are for the γ ray of 89.4 keV. The coupling is eQVzz, for the excited level's tabulated quadrupole moment Q of +231 mb (Stone, IAEA, INDC(NDS)-0833, 2021).", "The isomer shift is against Ru metal, from the density at the nucleus by a straight line that is fitted to the measured shifts of 11 sites. Four of those are complex ions, which we calculated in salts of our own choice. We haven't compared this nucleus's calculated couplings with measured ones."], "structure": {"cell": {"a": 3.245, "c": 19.581}, "sites": [["Sc", "4e", 0, 0, 0.4225], ["Mg", "4e", 0, 0, 0.1973], ["Ru", "2a", 0, 0, 0]], "relaxed_in": "r²SCAN", "starting_structure": "a calculated one, made by putting other elements into a structure from the Materials Project or the Crystallography Open Database and relaxing it with the learned potential PET-OMat"}, "values": {"sites": {"Ru": {"isomer_shift_mm_per_s": 0.01, "quadrupole_coupling_mm_per_s": 0.48, "Vzz_1e21_V_per_m2": 6.22, "asymmetry": 0, "Vzz_axis": "along c"}}}, "ground_state": {"method": "r²SCAN", "program": "dft", "energy_above_hull_meV_per_atom": 0, "magnetic_order": "none"}, "notes_on_the_results": {"notes": ["By Löwdin's projections, Ru's d orbitals hold 7.57 electrons, and dxy + dx²−y² − (dxz + dyz)/2 − dz² is −0.10, with z along the axis of Vzz. These counts move charge from anions to cations, so they compare only between sites with like neighbours, and to about 0.03 electron. A positive imbalance makes Vzz more positive, but uneven p orbitals, which aren't counted, often outweigh it."]}, "run_times": {"this_property": ["r²SCAN single point with electric field gradients, 2 runs (5 atoms): 19 s (2,048 k-points) and 40 s (3,888 k-points) on 4 vCPUs (AMD EPYC).", "r²SCAN single point (5 atoms, 1,125 k-points): 12 s on 4 vCPUs (AMD EPYC).", "Together these used 4.7 vCPU-minutes."]}}